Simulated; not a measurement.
{"formula": "CaTiS3", "space_group": "Pnma", "property": "Bader charges", "method": {"name": "r²SCAN, with Bader's analysis of the density", "program": "our DFT code", "known_error": "In our tests on over 100 crystals, our DFT code's and VASP's mean charges of an element differed by 0.01 e in the median, and by about 0.3 e at most, in perchlorates, where our DFT code's match a calculation with all the electrons."}, "notes": ["A Bader charge is not an oxidation state: in a salt it's usually smaller, and in an alloy it also counts how the atoms share the space.", "Our own script averages the atoms' charges, and gives any maximum of the density on a bond between two like atoms of a non-metal or metalloid to those atoms."], "values": {"mean_charges_e": {"Ca": 1.53, "Ti": 1.88, "S": -1.14}, "mean_basin_volumes_Å3": {"Ca": 13.0, "Ti": 8.9, "S": 25.9}}, "structure": {"cell": {"a": 6.78, "b": 9.247, "c": 6.36}, "sites": [["Ca", "4c", 0.0926, 0.25, 0.4681], ["Ti", "4a", 0, 0, 0], ["S", "4c", 0.4818, 0.25, 0.6086], ["S", "8d", 0.192, 0.5535, 0.6859]], "relaxed_in": "r²SCAN", "starting_structure": "a calculated one from the Alexandria database"}, "ground_state": {"method": "r²SCAN", "program": "our DFT code", "energy_above_hull_meV_per_atom": 66, "magnetic_order": "none"}, "notes_on_the_results": {"notes": ["The remaining notes are on the crystal's structure and ground state.", "At its size, the gap in r²SCAN is typically 20 to 40% too narrow, by our tests, and can be under half the real one."]}, "run_times": {"this_property": ["Our DFT code, r²SCAN single point with Bader charges (20 atoms, 96 k-points): 36 s on 4 vCPUs (AMD EPYC)."]}}